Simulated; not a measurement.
{"formula": "CoRu2B2", "space_group": "P4/mbm", "property": "magnetic ground state among collinear orders", "method": {"name": "r²SCAN", "program": "dft", "known_error": "On metals of V to Ni other than oxides and halides in our tests, it told rightly whether a magnet has a net moment or is an antiferromagnet in 82 of 96, made strong magnets' net moments 14% too large on average, and gave moments to 13 of 22 that have no magnetic order. Its competing phases and elements may have used any of our builds. Put on one zero, their energies agreed within 0.13 meV per atom in nine of ten, but about one magnetic run in fifty ended in another state."}, "notes": ["The moments are spins alone, and a site's is that within a sphere whose radius is about 0.4 of its atom's shortest bond.", "r²SCAN puts the magnetic metals Cr, Fe and Co too low in energy beside many of their compounds, so one that has been made can seem unstable, most of all where that element is among its competing phases.", "Plain r²SCAN's moments in the antiferromagnetic metals that we tested were about right where the measured ones are large, but 1 to 2 μB too high where those are about 2 μB or less. Plain r²SCAN also gives moments, small or large, to many metals that have no magnetic order."], "caution": "Some of these results are doubtful; see the notes after them.", "structure": {"cell": {"a": 5.317, "c": 3.405}, "sites": [["Co", "2a", 0, 0, 0], ["Ru", "4h", 0.1784, 0.6784, 0.5], ["B", "4g", 0.3767, 0.8767, 0]], "relaxed_in": "r²SCAN", "starting_structure": "a calculated one from the Alexandria database"}, "values": {"magnetic_order": "antiferromagnetic", "kind_of_order_is_decided_in_this_method": true, "net_moment_μB_per_formula_unit": 0.0, "site_moments_μB": {"Co": [1.17, -1.17]}, "list_of_orders": [{"order": "the ground state's order (spins opposed in all of the Co–Co pairs at 3.41 Å, none at 3.74 Å and none at 5.29 Å)", "energy_meV_per_magnetic_atom": -26}, {"order": "spins opposed in none of the Co–Co pairs at 3.41 Å, all at 3.74 Å and none at 5.29 Å (0.9 μB on Co)", "energy_meV_per_magnetic_atom": -22}, {"order": "spins opposed in all of the Co–Co pairs at 3.41 Å, half at 3.74 Å and all at 5.29 Å (0.8 μB on Co)", "energy_meV_per_magnetic_atom": -8.2}, {"order": "spins opposed in none of the Co–Co pairs at 3.41 Å, half at 3.74 Å and all at 5.29 Å (0.6 μB on Co)", "energy_meV_per_magnetic_atom": -6.8}, {"order": "no moments", "energy_meV_per_magnetic_atom": 0}]}, "ground_state": {"method": "r²SCAN", "program": "dft", "energy_above_hull_meV_per_atom": 103}, "notes_on_the_results": {"notes": ["By their coarse meshes of k-points, the list's energies can be several meV off.", "Spins are opposed in all of the Co–Co pairs at 3.41 Å and in none at 3.76 Å. The spins form alternating (001) layers, 3.4 Å apart.", "This is the lowest state found from ten collinear starts. The list's distances and energies, per Co, are from rougher runs with fewer k-points, on the structure relaxed from parallel spins. With the two compared states relaxed and with the full k-points, this state lies 31 meV per Co below the state without moments. The list leaves out further states, from −6.2 up."]}}